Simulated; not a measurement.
{"formula": "CuAg2Au", "space_group": "P4mm", "property": "relaxed structure and formation energy", "method": {"name": "r²SCAN", "program": "dft", "known_error": "On alloys and other crystals with few anions or none in our tests, it missed measured formation enthalpies by 0.05 eV per atom and volumes by 1.5% on average. Its competing phases and elements may have used any of our builds. Put on one zero, their energies agreed within 0.13 meV per atom in nine of ten, but about one magnetic run in fifty ended in another state."}, "notes": ["A learned potential took the relaxation's first steps, and DFT finished it. No distortion of lower symmetry was looked for, except any that an order of spins or orbitals brings, so the crystal may be unstable against one.", "The values with spin–orbit coupling rest on a further run, with no atom moved. All the others leave it out.", "The hull is built from a list of measured and predicted phases of these elements, in the same method. Most of those were relaxed by a learned potential and then loosely by DFT, which in a few left the potential's cell as it was.", "In our tests the cohesive energies of 22 transition metals missed by 0.4 eV per atom on average, and a compound carries its elements' errors in proportion.", "The states at the Fermi level are averaged over about 0.1 eV.", "A label such as Ag1 counts that element's sites, in the structure's order.", "The formation energy is relative to fcc Cu, fcc Ag and fcc Au.", "Our list of phases has no other structure of this formula, so none was compared."], "structure": {"cell": {"a": 2.889, "c": 7.619}, "sites": [["Cu", "1a", 0, 0, 0], ["Ag", "1a", 0, 0, 0.4995], ["Ag", "1b", 0.5, 0.5, 0.7706], ["Au", "1b", 0.5, 0.5, 0.2244]], "relaxed_in": "r²SCAN", "before_relaxation": {"source": "a calculated one from the Alexandria database", "space_group": "P4mm", "cell": {"a": 2.892, "c": 7.924}, "sites": [["Cu", "1a", 0, 0, 0], ["Ag", "1a", 0, 0, 0.4991], ["Ag", "1b", 0.5, 0.5, 0.7691], ["Au", "1b", 0.5, 0.5, 0.2257]]}}, "values": {"formation_energy_eV_per_atom": -0.004, "energy_above_hull_meV_per_atom": 50, "cohesive_energy_eV_per_atom": 3.27, "band_gap_eV": 0.0, "states_at_fermi_level_per_eV_per_atom": 0.27, "unenhanced_sommerfeld_coefficient_mJ_per_K2_per_mol_of_atoms": 0.63, "density_g_per_cm3": 12.44, "volume_Å3_per_atom": 15.9, "magnetic_order": "none", "formation_energy_with_spin_orbit_eV_per_atom": -0.007, "band_gap_with_spin_orbit_eV": 0.0, "states_at_fermi_level_with_spin_orbit_per_eV_per_atom": 0.27, "dimensions_of_bonding": 3, "is_polar": true, "nearest_neighbours_Å": {"Cu–Au": 2.66, "Cu–Ag": 2.69, "Ag–Ag": 2.89}, "neighbours": {"Cu": "4 Au at 2.66 Å, 4 Ag at 2.69 Å and 4 Cu at 2.89 Å [cuboctahedron]", "Ag1": "8 Ag (4 at 2.89 and 4 at 2.91 Å) and 4 Au at 2.93 Å [cuboctahedron]", "Ag2": "4 Cu at 2.69 Å and 8 Ag (4 at 2.89 and 4 at 2.91 Å) [cuboctahedron]", "Au": "4 Cu at 2.66 Å, 4 Au at 2.89 Å and 4 Ag at 2.93 Å [cuboctahedron]"}, "lowest_mixture_of_other_formulas": [{"formula": "Ag3Au", "space_group": "Pm-3m", "share_of_atoms": 0.667, "formation_energy_eV_per_atom": -0.059, "structure_is_from": "the Materials Project"}, {"formula": "Cu3Au", "space_group": "Pm-3m", "share_of_atoms": 0.333, "formation_energy_eV_per_atom": -0.041, "structure_is_from": "the Materials Project"}], "energy_above_that_mixture_meV_per_atom": 50}, "notes_on_the_results": {"notes": ["No lower state came from starting with parallel spins."]}, "run_times": {"relaxation_and_ground_state": ["The learned potential PET-MAD, first guess at the structure, which DFT may not use (4 atoms): 10 s on 4 vCPUs (Intel Xeon).", "r²SCAN single point, 4 runs (4 atoms): from 6 s to 10 s (both of those: 486 k-points, spin-polarised, light settings) on 4 vCPUs, summing to 34 s.", "r²SCAN relaxation (4 atoms, 588 k-points, 5 steps): 20 s on 4 vCPUs (Intel Xeon).", "r²SCAN relaxation (4 atoms, 3,072 k-points, 5 steps): 9 s on 16 vCPUs (AMD EPYC).", "r²SCAN single point with band energies (4 atoms, 726 k-points, bands at 288 k-points): 26 s on 4 vCPUs (Intel Xeon).", "r²SCAN single point with density of states (4 atoms, 2,250 k-points): 17 s on 4 vCPUs (AMD EPYC).", "r²SCAN+SOC single point with density of states (4 atoms, 2,250 k-points): 13 s on 16 vCPUs (AMD EPYC).", "Together these used 13 vCPU-minutes."]}}